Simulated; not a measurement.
{"formula": "DyAgZrS4", "space_group": "Imma", "property": "Bader charges", "method": {"name": "r²SCAN, with Bader's analysis of the density", "program": "our DFT code", "known_error": "In our tests on ten compounds of lanthanides with 4f in the core, our DFT code's charge on the lanthanide was 0.03 to 0.08 e higher than VASP's, and no other element's differed by more."}, "notes": ["A Bader charge is not an oxidation state: in a salt it's usually smaller, and in an alloy it also counts how the atoms share the space.", "Our own script averages the atoms' charges, and gives any maximum of the density on a bond between two like atoms of a non-metal or metalloid to those atoms.", "The remaining notes are on the crystal's structure and ground state.", "Dy is calculated as trivalent, with its 4f electrons held in the core, so their moment and levels are left out. Its PAW file is pslibrary's, regenerated with an added f projector that was set by agreement with VASP.", "r²SCAN puts Cu's and Ag's filled d levels too high, so such a compound's gap is typically 0.6 to 1.1 eV too narrow, and can close."], "values": {"mean_charges_e": {"Ag": 0.51, "Dy": 1.96, "Zr": 2.21, "S": -1.17}, "mean_basin_volumes_Å3": {"Ag": 23.0, "Dy": 15.6, "Zr": 12.6, "S": 28.5}}, "structure": {"cell": {"a": 7.618, "b": 7.886, "c": 11.01}, "sites": [["Ag", "4e", 0, 0.25, 0.6281], ["Dy", "4a", 0, 0, 0], ["Zr", "4c", 0.25, 0.25, 0.25], ["S", "8h", 0, 0.0255, 0.2484], ["S", "8i", 0.2426, 0.25, 0.0178]], "relaxed_in": "r²SCAN", "starting_structure": "a calculated one from the Alexandria database"}, "ground_state": {"method": "r²SCAN", "program": "our DFT code", "energy_above_hull_meV_per_atom": 0, "magnetic_order_without_4f_moments": "none"}, "run_times": {"this_property": ["Our DFT code, r²SCAN single point with Bader charges (14 atoms, 5×5×5 k-mesh): 38 s on 4 vCPUs (Intel Xeon)."]}}